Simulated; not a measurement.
{"formula": "BaTaSbS6", "space_group": "P312", "property": "refractive index and optical absorption", "method": {"name": "r²SCAN+rVV10 by independent particles, moved to HSE06's gap, without excitons, local fields, phonons or spin–orbit coupling", "program": "dft", "known_error": "In our tests on 54 crystals with direct gaps over 1.2 eV, it missed the refractive index measured below the gap by 3% on average, while Abbe numbers were about a quarter too high, and absorption near the edge was often only half the measured."}, "notes": ["If p, d or f levels of Sb form a band edge, spin–orbit coupling mixes them, which can brighten a weak or forbidden transition, though not one that parity forbids, and can shrink the spread between polarisations.", "Coordinates of k are in the reciprocal axes of the conventional cell."], "caution": "Some of these results are doubtful; see the notes after them.", "values": {"refractive_index_at_long_wavelengths": 2.8, "electronic_permittivity": 7.83, "refractive_index_at_589_nm": 3.17, "refractive_index_at_589_nm_by_polarisation": {"across c": 3.3, "along c": 2.93}, "birefringence_at_long_wavelengths": 0.341, "birefringence_at_589_nm": 0.371, "abbe_number": null, "onset_of_direct_absorption_at_1_per_μm_eV": 1.09, "onset_above_band_gap_eV": 0.15, "onset_of_direct_absorption_at_10_per_μm_eV": 1.9, "direct_absorption_at_589_nm_per_μm": 17, "efficiency_of_an_ideal_solar_cell_0.5_μm_thick_by_direct_absorption_percent": 23.4}, "structure": {"cell": {"a": 6.476, "c": 6.702}, "sites": [["Ba", "1a", 0, 0, 0], ["Ta", "1d", "1/3", "2/3", 0.5], ["Sb", "1f", "2/3", "1/3", 0.5], ["S", "6l", 0.0081, 0.3941, 0.7165]], "relaxed_in": "r²SCAN+rVV10", "starting_structure": "a calculated one from the Alexandria database"}, "ground_state": {"method": "r²SCAN+rVV10", "program": "dft", "energy_above_hull_meV_per_atom": 97, "magnetic_order": "none"}, "notes_on_the_results": {"notes": ["Every transition is moved up by 0.43 eV, which makes the least direct gap 1.04 eV, as in HSE06. The band gap in HSE06 is 0.94 eV, and without phonons nothing is absorbed between the two.", "The transition across r²SCAN+rVV10's least direct gap, at a point near k = (0, 0, 0.06), is weak: its Kane energy 2|p|²/m is 0.19 eV, as a mean over polarisations (0.28 across c and 0.00 along c). The first transition at that point whose mean Kane energy is 1 eV or more lies 1.00 eV higher.", "Some polarisation reaches 1 per μm at 1.06 eV, and at 1.47 eV all of them do, a spread of 0.40 eV. By axis, it is first reached at 1.06 eV across c and 1.47 eV along c. In between, the strongest absorption falls back to 1.1 per μm, at 1.38 eV.", "Up to 8 eV, the mean ε₂, smoothed by 0.1 eV, has peaks of 7.5 at 2.9 eV and 9.3 at 5.8 eV.", "Light of 589 nm lies above the direct gap, so the index there is the real part of a complex one, which we haven't tested and which can change fast with the wavelength. The mean index doesn't rise from 656 nm to 486, where it is 3.30 and 3.03, so it has no Abbe number.", "Sunlight (AM1.5G) offers 51.4 mA/cm² above the band gap of 0.94 eV, of which a film 500 nm thick on a mirror, with no reflection at its front, absorbs 39.3 by direct transitions. With only the radiative loss of a perfect absorber with that gap, a film's efficiency would be 23.4%.", "Spin–orbit coupling, which is left out, narrows the least direct gap by 0.05 eV, and may move the onsets by as much.", "The onsets share the error of HSE06's gap. In our tests on 27 semiconductors to which it gave under 1 eV, HSE06 missed the measured gap by 0.2 eV on average.", "The remaining notes are on the crystal's structure and ground state.", "In r²SCAN+rVV10, a gap as narrow as this crystal's is often half the real one, or less."]}, "run_times": {"this_property": ["HSE06 single point with band energies (9 atoms, 81 k-points, bands at 5 k-points): 29 s on 16 vCPUs (AMD EPYC).", "HSE06 single point (9 atoms, 81 k-points): 15 s on 16 vCPUs (AMD EPYC).", "r²SCAN+rVV10 single point with independent-particle optics (9 atoms, 150 k-points, 75-point k-mesh for the optics, 91 bands, k·p interpolation between the k-points): 39 s on 4 vCPUs (AMD EPYC).", "r²SCAN+rVV10 single point with independent-particle optics (9 atoms, 150 k-points, 1 k-point for the optics, 25 empty bands): 27 s on 4 vCPUs (AMD EPYC).", "Together these used 16 vCPU-minutes."]}}